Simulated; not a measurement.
{"formula": "Hf3Zr3CrBi2", "space_group": "P-62m", "property": "magnetic ordering temperature, exchange couplings and magnons", "method": {"name": "r²SCAN linear response, with a classical Monte Carlo", "program": "The DFT code and UppASD 6.0.2"}, "notes": ["The spins are turned slightly, with all the electrons free to relax, and the energy is mapped on E = −Σ J e·e over pairs of unit vectors, so a positive J favours parallel spins.", "The Curie–Weiss temperature is much rougher than an ordering temperature, and can have the wrong sign where couplings compete.", "A coupling's neighbours are the number of such pairs that an atom of its first site has, on average.", "The values leave out spin–orbit coupling.", "The remaining notes are on the crystal's structure and ground state.", "r²SCAN can give a metal moments that are too large, or that the real one lacks, and can choose the wrong order."], "caution": "Some of these results are doubtful; see the notes after them.", "structure": {"cell": {"a": 7.801, "c": 3.827}, "sites": [["Hf", "3f", 0.2356, 0, 0], ["Zr", "3g", 0.608, 0, 0.5], ["Cr", "1b", 0, 0, 0.5], ["Bi", "2c", "1/3", "2/3", 0]], "relaxed_in": "r²SCAN", "starting_structure": "a calculated one from the Open Quantum Materials Database"}, "values": {"curie_temperature_K": 154, "mean_field_temperature_K": 295, "curie_weiss_temperature_K": 295, "model_keeps_the_order": true, "magnon_bandwidth_meV": 141, "mean_spins_with_what_they_induce_μB": {"Cr": 2.66}, "chief_couplings": [{"pair": "Cr–Cr", "distance_Å": 3.83, "neighbours": 2, "J_meV": 36.4}, {"pair": "Cr–Cr", "distance_Å": 7.65, "neighbours": 2, "J_meV": -7.8}, {"pair": "Cr–Cr", "distance_Å": 7.8, "neighbours": 6, "J_meV": -2.5}, {"pair": "Cr–Cr", "distance_Å": 8.69, "neighbours": 12, "J_meV": 0.7}, {"pair": "Cr–Cr", "distance_Å": 10.93, "neighbours": 12, "J_meV": 0.8}, {"pair": "Cr–Cr", "distance_Å": 11.48, "neighbours": 2, "J_meV": 2.8}]}, "ground_state": {"method": "r²SCAN", "program": "dft", "energy_above_hull_meV_per_atom": null, "magnetic_order": "ferromagnetic", "kind_of_order_is_decided_in_this_method": false}, "notes_on_the_results": {"notes": ["In this calculation it is a metal.", "All of one atom's couplings add up to: Cr +76.2 meV. The model fades them out between 12 and 24 Å, and each sum is of the faded ones, though the chief couplings are given whole.", "In the model this order is stable against every small turn, so no spiral, canting or other order lies lower.", "The magnons are from linear spin-wave theory without anisotropy, and the stiffness D of ħω = Dq² is 378 meV Å², the geometric mean of three principal values that run from 240 to 900. That is an exchange stiffness A of 2.0 pJ/m. But the long waves depend too much on distant couplings for that to be given as a value. The higher magnons would be broadened by the electrons' spin flips.", "The response is on a k-mesh of 637 points, with a smearing of 0.1 eV.", "A metal's distant couplings converge slowly. In our test on 142 metals of up to 16 atoms, by the force theorem, a k-mesh 1.5 times as fine, with the couplings faded out by 36 Å, changed the mean-field temperature by a median 1%. It changed those stiffnesses and magnon speeds that we would give as values by a median 3%, and one in ten by over 14%, and it reversed the order's stability against small turns in 9 of the metals.", "The remaining notes are on the crystal's structure and ground state.", "The energy above the hull isn't given, since it didn't pass our checks.", "The magnetic order is undecided, since the lowest states are too close to rank with confidence."]}, "run_times": {"this_property": ["r²SCAN single point (9 atoms, 112 k-points, spin-polarised, light settings): 17 s on 4 vCPUs (AMD EPYC).", "r²SCAN single point with exchange couplings (9 atoms, 637 k-points, spin-polarised): 14 min on 16 vCPUs (Intel Xeon).", "UppASD, classical Heisenberg Monte Carlo temperature scan with the model's ground state and spin waves (1 spin and 150 couplings per cell, supercells of some thousands of spins): 2.6 min on 2 vCPUs (AMD EPYC).", "Together these used 4.0 vCPU-hours."]}}